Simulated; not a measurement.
{"formula": "Cu2CdSiTe4", "space_group": "I-42m", "property": "point defect", "of": {"defect": "Te vacancy"}, "method": {"name": "HSE06 supercell at one k-point, with the atoms held where r²SCAN+rVV10 left them after a search in PBEsol, and corrected for its size", "program": "VASP 6.6.1, with our DFT code for the band gap and the permittivities, and pydefect 0.10.1 for the correction", "known_error": "Seven anion vacancies' levels were 0.5 eV from measured ones on average."}, "notes": ["Charges from +2 to −2 were calculated, in a supercell of 48 atoms whose images lie 11.3 Å apart. There, at one mean-value k-point, away from Γ, VASP relaxed 14 defect structures with PBEsol, and then, with r²SCAN+rVV10, the best at each charge that the defect held. A relaxation stops, often at its first step in the second functional, once it is predicted to gain under 4 meV more in the first or 8 meV in the second, and that gain is counted. One that runs out of steps may have up to 50 meV left. The size correction (after Kumagai and Oba) uses a static permittivity of 12.4 to 12.6 by axis.", "The remaining notes are on the crystal's structure and ground state.", "r²SCAN+rVV10 puts Cu's and Ag's filled d levels too high, so such a compound's gap is typically 0.6 to 1.1 eV too narrow, and can close.", "With spin–orbit coupling a gap in r²SCAN+rVV10 is usually too narrow, so it needn't be nearer the real one than the gap without."], "caution": "Some of these results are doubtful; see the notes after them.", "structure": {"cell": {"a": 6.116, "c": 11.785}, "sites": [["Cu", "4d", 0, 0.5, 0.25], ["Cd", "2a", 0, 0, 0], ["Si", "2b", 0, 0, 0.5], ["Te", "8i", 0.2299, 0.2299, 0.3652]], "relaxed_in": "r²SCAN+rVV10", "starting_structure": "a calculated one from the Materials Project"}, "values": {"host_band_gap_eV": 1.29, "stable_charges": null, "transition_levels": [{"charges": "+1/0", "above_valence_band_eV": null, "below_conduction_band_eV": null}, {"charges": "0/-1", "above_valence_band_eV": 1.0, "below_conduction_band_eV": 0.29}, {"charges": "-1/-2", "above_valence_band_eV": 1.07, "below_conduction_band_eV": 0.22}]}, "ground_state": {"method": "r²SCAN+rVV10", "program": "our DFT code", "energy_above_hull_meV_per_atom": 8, "magnetic_order": "none"}, "notes_on_the_results": {"notes": ["VASP then ran HSE06 on four of the defect's structures and on the perfect cell, with the atoms held. Those are the states that were stable in r²SCAN or might become so, and the hybrid hasn't tested any other charge. The valence-band top is the perfect cell's highest level, moved by r²SCAN's step from its k-point to the true top, and the gap of 1.3 eV is HSE06's by our DFT code. These values leave out spin–orbit coupling, which narrows the ground state's gap by 0.17 eV.", "A carrier is widely spread in the hybrid. In so small a cell its exchange with itself and the size correction then make its level too deep, so that isn't settled.", "As the Fermi level rises through the gap, the defect's charge seems to go from +1 to 0, then −1, then −2. (+1/0) isn't settled, and came out 0.06 eV above the valence-band top and 1.23 eV below the conduction-band bottom. (0/−1) lies 1.00 eV above the valence-band top and 0.29 eV below the conduction-band bottom. (−1/−2) lies 1.07 eV above the valence-band top and 0.22 eV below the conduction-band bottom.", "Counting from the valence-band top, the study from r²SCAN+rVV10's energies, in the same gap, has (0/−1) at 0.65 eV; (−1/−2) at 1.10 eV.", "At a charge of +1, with one unpaired electron and 39% of the atoms' spin on one Si and one Te, its nearest Si (at first 2.55 Å away) moves about 0.2 Å inwards, its 2 nearest Cu (at first 2.56 Å away) move about 0.6 Å outwards, and its nearest Cd (at first 2.83 Å away) moves about 0.55 Å outwards. At a charge of 0, its nearest Si (at first 2.55 Å away) moves about 0.5 Å inwards, its 2 nearest Cu (at first 2.56 Å away) move about 0.6 Å outwards, and its nearest Cd (at first 2.83 Å away) moves about 0.25 Å outwards. At a charge of −1, with one unpaired electron and 42% of the atoms' spin on one Cd, one Si and one Te, one Cd atom nearby moves 2.9 Å, into the empty site, and then has 2 Cu at 2.68 Å and 1 Si at 2.70 Å. At a charge of −2, one Cd atom nearby moves 2.9 Å, into the empty site, and then has 2 Cu at 2.63 Å and 1 Si at 2.70 Å.", "At a charge of +1 a carrier has a wide orbital, which in so small a cell gains up to 0.10 eV too much by exchange with itself, so it may be bound that much less.", "That near the conduction-band bottom, and at so high a charge, (−1/−2) may not lie in the gap at all, given the error of the correction for the cell's size.", "At a charge of −1 and −2 it has in effect become Cd on Te's site beside a vacancy of Cd. No barrier to that change was calculated, so a plain vacancy may persist, with other levels. Only the nearest neighbours are listed, so longer bonds may be left out.", "The charge −1 is stable by only 0.04 eV, which is within this method's error, so it may not be stable at all."]}, "run_times": {"this_property": ["Our DFT code, r²SCAN single point, 2 runs (8 atoms): 11 s (75 k-points) and 17 s (200 k-points) on 4 vCPUs (Intel Xeon).", "Our DFT code, r²SCAN single point with band energies, 3 runs (8 atoms, 5×5×5 k-mesh): from 7 s (bands at 4 k-points) to 17 s (bands at 70 k-points) on 4 vCPUs (AMD EPYC), summing to 32 s.", "Our DFT code, HSE06 single point with band energies (8 atoms, 75 k-points, bands at 3 k-points): 75 s on 16 vCPUs (Intel Xeon).", "Our DFT code, r²SCAN DFPT Γ-point phonons, permittivity and Born charges with their ground state (8 atoms, 200 k-points, further k-points of its own for the field's response): 4.3 min on 4 vCPUs (Intel Xeon 6975P-C).", "pydefect, finite-size charge corrections, 17 runs: 2 to 3 s each on 4 vCPUs, summing to 37 s.", "Its runs, timed or not, include those on the perfect crystal, and the semilocal search for the defect's structures."]}}